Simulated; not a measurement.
{"formula": "Ag2MgNiF6", "space_group": "Fm-3m", "property": "Bader charges", "method": {"name": "r²SCAN+U (U = 2.4 eV on Ni), with Bader's analysis of the density", "program": "our DFT code", "known_error": "In our tests on over 100 crystals, our DFT code's and VASP's mean charges of an element differed by 0.01 e in the median, and by about 0.3 e at most, in perchlorates, where our DFT code's match a calculation with all the electrons."}, "notes": ["A Bader charge is not an oxidation state: in a salt it's usually smaller, and in an alloy it also counts how the atoms share the space.", "Our own script averages the atoms' charges, and gives any maximum of the density on a bond between two like atoms of a non-metal or metalloid to those atoms.", "The remaining notes are on the crystal's structure and ground state.", "In our tests on five chlorides and bromides, the gap in r²SCAN with a U was up to 1.5 eV too narrow. We have tested no fluoride, whose gap may be several eV too narrow.", "r²SCAN+U can choose the wrong magnetic order, or give one to a crystal that really has none."], "structure": {"cell": {"a": 7.862}, "sites": [["Ag", "8c", 0.25, 0.25, 0.25], ["Mg", "4a", 0, 0, 0], ["Ni", "4b", 0.5, 0.5, 0.5], ["F", "24e", 0.248, 0, 0]], "relaxed_in": "r²SCAN+U (U = 2.4 eV on Ni)", "starting_structure": "a calculated one from the Alexandria database"}, "values": {"mean_charges_e": {"Ag": 0.82, "Mg": 1.79, "Ni": 1.5, "F": -0.82}, "mean_basin_volumes_Å3": {"Ag": 18.4, "Mg": 4.2, "Ni": 8.1, "F": 12.1}}, "ground_state": {"method": "r²SCAN+U", "program": "our DFT code", "energy_above_hull_meV_per_atom": 24, "magnetic_order": "antiferromagnetic"}, "run_times": {"this_property": ["Our DFT code, r²SCAN+U single point with Bader charges (20 atoms, 216 k-points, spin-polarised): 42 s on 16 vCPUs (AMD EPYC)."]}}